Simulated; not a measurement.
{"formula": "YH3", "space_group": "P6_3cm", "property": "Pockels effect", "method": {"name": "r²SCAN perturbation theory for χ⁽²⁾, the Raman tensors, the Born charges and the vibrations at Γ, in a clamped cell at 0 K and at low optical frequency", "program": "The DFT code, with our own scripts for combining those by Veithen, Gonze and Ghosez's formula", "known_error": "The error of these figures isn't known, since our tests against measurement counted no such run."}, "caution": "Some of these results are doubtful; see the notes after them.", "structure": {"cell": {"a": 6.331, "c": 6.607}, "sites": [["Y", "6c", 0.3292, 0, 0], ["H", "2a", 0, 0, 0.0651], ["H", "4b", "1/3", "2/3", 0.4545], ["H", "6c", 0.3001, 0, 0.3403], ["H", "6c", 0.3571, 0, 0.6586]], "relaxed_in": "r²SCAN", "starting_structure": "a calculated one from the Materials Project"}, "values": {"largest_r_pm_per_V": null, "largest_n3r_pm_per_V": null, "largest_n3r_over_the_permittivity_along_the_field_pm_per_V": null}, "ground_state": {"method": "r²SCAN", "program": "dft", "energy_above_hull_meV_per_atom": 0, "magnetic_order": "none"}, "notes_on_the_results": {"notes": ["This run failed a check, so its figures are only in these notes, as calculated, and aren't given as values. In r²SCAN the gap is only 0.14 eV, under our limit of 0.3 eV, below which a response of third order may be far off. In r²SCAN the least direct gap is only 0.14 eV, under our limit of 0.7 eV, below which a response of third order depends strongly on the gap, and may not be converged. In r²SCAN the least direct gap is only 0.14 eV, under our limit of 0.3 eV, below which the response to a field may not be converged.", "No r is given. A vibration at Γ is imaginary, at 263i cm⁻¹, so in r²SCAN the crystal would distort, unless zero-point motion or heat holds it. The ions' response is given only at a minimum. That vibration's kinetic energy is 77% H and 23% Y. Moving the atoms along the vibration at 263i cm⁻¹ would lower the space group to P6_3.", "The electrons' response keeps r²SCAN's own gap, which is about 0.1 eV on its k-mesh, though a mesh can miss the band edges. Their part of r doesn't rest on the vibrations, and in its own best directions reaches 0.66 pm/V. Their refractive index at low frequency is 2.614 for light polarised across c and 2.552 along it.", "The remaining notes are on the crystal's structure and ground state.", "In r²SCAN, a gap as narrow as this crystal's is often half the real one, or less."]}, "run_times": {"this_property": ["r²SCAN DFPT Raman tensors and χ⁽²⁾ with their ground state (24 atoms, 4×4×4 k-mesh, 448-point k-mesh for the density and further k-points of its own for the field's response): 19 min on 16 vCPUs (AMD EPYC).", "r²SCAN DFPT Γ-point phonons, permittivity and Born charges with their ground state (24 atoms, 6×6×6 k-mesh, further k-points of its own for the field's response): 1.7 min on 16 vCPUs (AMD EPYC).", "Together these used 5.5 vCPU-hours."]}}